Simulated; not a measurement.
{"formula": "Fe17O18", "space_group": "P-1", "property": "Bader charges", "method": {"name": "r²SCAN+U (U = 2.5 eV on Fe), with Bader's analysis of the density", "program": "our DFT code", "known_error": "In our tests on over 100 crystals, our DFT code's and VASP's mean charges of an element differed by 0.01 e in the median, and by about 0.3 e at most, in perchlorates, where our DFT code's match a calculation with all the electrons."}, "notes": ["Sites are numbered by element in the order of the structure's list, and are given only where an element's atoms differ by 0.05 e or more.", "A Bader charge is not an oxidation state: in a salt it's usually smaller, and in an alloy it also counts how the atoms share the space.", "Our own script averages the atoms' charges, and gives any maximum of the density on a bond between two like atoms of a non-metal or metalloid to those atoms.", "The remaining notes are on the crystal's structure and ground state.", "In our tests on oxides, the gap in r²SCAN with a U missed measured ones by 0.5 eV on average, and was about as often too wide as too narrow.", "r²SCAN+U can choose the wrong magnetic order, or give one to a crystal that really has none."], "caution": "The crystal's structure or ground state is in some doubt; see the notes after the results.", "values": {"mean_charges_e": {"Fe": 1.48, "O": -1.4}, "charges_of_unlike_sites_e": {"Fe1": 1.41, "Fe2": 1.43, "Fe3": 1.42, "Fe4": 1.85, "Fe5": 1.43, "Fe6": 1.43, "Fe7": 1.42, "Fe8": 1.43, "Fe9": 1.45, "O1": -1.4, "O2": -1.41, "O3": -1.41, "O4": -1.4, "O5": -1.36, "O6": -1.42, "O7": -1.39, "O8": -1.36, "O9": -1.42}, "mean_basin_volumes_Å3": {"Fe": 9.0, "O": 11.6}}, "structure": {"cell": {"a": 6.785, "b": 8.057, "c": 8.14, "alpha": 110.88, "beta": 95.08, "gamma": 114.78}, "sites": [["Fe", "1a", 0, 0, 0], ["Fe", "2i", 0.0214, 0.3376, 0.336], ["Fe", "2i", 0.1691, 0.7287, 0.0562], ["Fe", "2i", 0.1808, 0.3973, 0.7178], ["Fe", "2i", 0.1785, 0.0604, 0.3962], ["Fe", "2i", 0.3317, 0.1078, 0.7823], ["Fe", "2i", 0.3343, 0.4488, 0.1171], ["Fe", "2i", 0.3365, 0.7698, 0.4476], ["Fe", "2i", 0.4984, 0.8208, 0.8255], ["O", "2i", 0.0688, 0.8533, 0.5094], ["O", "2i", 0.0878, 0.5505, 0.1999], ["O", "2i", 0.1061, 0.2118, 0.865], ["O", "2i", 0.2271, 0.2209, 0.2378], ["O", "2i", 0.2231, 0.5805, 0.5972], ["O", "2i", 0.2545, 0.907, 0.9201], ["O", "2i", 0.4036, 0.6273, 0.9602], ["O", "2i", 0.4132, 0.311, 0.6561], ["O", "2i", 0.4406, 0.9838, 0.3132]], "relaxed_in": "r²SCAN+U (U = 2.5 eV on Fe)", "starting_structure": "a calculated one from the Materials Project"}, "ground_state": {"method": "r²SCAN+U", "program": "our DFT code", "energy_above_hull_meV_per_atom": 32, "magnetic_order": "antiferromagnetic", "kind_of_order_is_decided_in_this_method": false}, "notes_on_the_results": {"notes": ["The remaining notes are on the crystal's structure and ground state.", "Started from a learned potential's guess instead, DFT relaxes the crystal into another form, with space group P-1 and 10.41 Å³ per atom, which is 6 meV per atom lower, and which the energy above the hull doesn't count.", "The lowest calculated mixture of competing phases rests on the fitted energy of Fe, with which that metal's compounds are usually off by 0.1 eV for each of its atoms, and seldom by over 0.3. Alloys and other metal-rich compounds of Fe are left out in r²SCAN+U, and one of them might lower the mixture."]}, "run_times": {"this_property": ["Our DFT code, r²SCAN+U single point with Bader charges (70 atoms, 60 k-points, spin-polarised): 5.4 min on 32 vCPUs (AMD EPYC)."]}}